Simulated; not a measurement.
{"formula": "BaSr3Sn4O12", "space_group": "Pm", "property": "band gap", "method": {"name": "HSE06, without phonons or spin–orbit coupling, but for the values that name the coupling", "program": "dft", "known_error": "In our tests on 31 oxides and halides of Zn, Cd, Ga, In, Ge, Sn or Sb, HSE06's gap was nearly always narrower than the measured one, by 0.55 eV on average."}, "notes": ["Whether the gap is direct is left open, since the calculated cell is nearly 2 copies of a smaller one, whose bands it folds together.", "The change that spin–orbit coupling makes to the gap is from HSE06 made self-consistent with it."], "values": {"band_gap_eV": 3.29, "gap_type": null, "least_direct_gap_eV": null, "band_gap_with_spin_orbit_eV": 3.29}, "structure": {"cell": {"a": 5.768, "b": 8.126, "c": 5.757, "beta": 89.8}, "sites": [["Ba", "1a", 0.0054, 0, 0.0071], ["Sr", "1a", 0.4963, 0, 0.5182], ["Sr", "1b", -0.0022, 0.5, 0.9775], ["Sr", "1b", 0.5023, 0.5, 0.4823], ["Sn", "2c", 0.5017, 0.2524, 0.9992], ["Sn", "2c", 1.0019, 0.252, 0.4964], ["O", "1a", 0.544, 0, 0.9779], ["O", "1a", 0.9403, 0, 0.5023], ["O", "1b", 0.0625, 0.5, 0.4958], ["O", "1b", 0.4382, 0.5, 0.0192], ["O", "2c", 0.2341, 0.232, 0.7658], ["O", "2c", 0.2809, 0.2168, 0.2769], ["O", "2c", 0.7312, 0.2866, 0.7273], ["O", "2c", 0.7754, 0.2822, 0.2247]], "relaxed_in": "r²SCAN", "starting_structure": "a calculated one from the Materials Project"}, "ground_state": {"method": "r²SCAN", "program": "dft", "energy_above_hull_meV_per_atom": 10, "band_gap_eV": 2.37, "band_gap_with_spin_orbit_eV": 2.38, "magnetic_order": "none"}, "run_times": {"this_property": ["HSE06 single point, 2 runs (20 atoms): 19 s (16 k-points) and 31 s (32 k-points) on 16 vCPUs (AMD EPYC).", "HSE06+SOC single point (20 atoms, 16 k-points): 2.0 min on 16 vCPUs (AMD EPYC).", "Together these used 45 vCPU-minutes."]}}